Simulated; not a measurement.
{"formula": "LaAgGeTe3", "space_group": "P2_1/m", "property": "electronic permittivity and Born charges", "method": {"name": "HSE06 perturbation theory, with the ions held, on the structure from r²SCAN+rVV10", "program": "our DFT code", "known_error": "In our tests of HSE06 on 19 crystals without moments, the electronic permittivity was typically 2% from the measured one, and at worst 35% too low."}, "notes": ["The indices and the reflectance, at normal incidence, hold well below the gap and above the vibrations, and the polarisability is by Clausius and Mossotti's relation. A single permittivity is a mean over directions, and the single index and the reflectance follow from the mean electronic permittivity. The principal indices are listed lowest first, and the birefringence is their spread.", "Tensors have x along a and y in the plane of a and b, and a Born tensor is that of the atom at its site's listed position, with a row for each direction of the field. An element's sites are numbered in the structure's order.", "The structure's stability wasn't tested in HSE06.", "The values leave out spin–orbit coupling.", "The remaining notes are on the crystal's structure and ground state.", "r²SCAN+rVV10 puts Cu's and Ag's filled d levels too high, so such a compound's gap is typically 0.6 to 1.1 eV too narrow, and can close."], "caution": "Some of these results are doubtful; see the notes after them.", "structure": {"cell": {"a": 8.71, "b": 4.312, "c": 9.617, "beta": 103.24}, "sites": [["Ag", "2e", 0.0816, 0.25, 0.079], ["La", "2e", 0.1848, 0.25, 0.7436], ["Ge", "2e", 0.6651, 0.25, 0.6423], ["Te", "2e", 0.1004, 0.25, 0.3771], ["Te", "2e", 0.5694, 0.25, 0.344], ["Te", "2e", 0.7354, 0.25, 0.9932]], "relaxed_in": "r²SCAN+rVV10", "starting_structure": "a calculated one from the Alexandria database"}, "values": {"electronic_permittivity": 12.5, "refractive_index": 3.54, "principal_refractive_indices": [3.422, 3.503, 3.693], "birefringence": 0.271, "reflectance_below_the_gap": 0.313, "electronic_polarisability_Å3_per_formula_unit": 33.3, "electronic_permittivity_tensor": [[12.1, 0, -0.3], [0, 13.6, 0], [-0.3, 0, 11.9]], "born_charges_e": [{"site": "Ag", "mean": 0.78, "tensor": [[0.73, 0, 0.18], [0, 0.92, 0], [0.05, 0, 0.7]]}, {"site": "La", "mean": 4.51, "tensor": [[4.28, 0, -0.76], [0, 4.7, 0], [-0.74, 0, 4.55]]}, {"site": "Ge", "mean": 4.18, "tensor": [[3.95, 0, 0.53], [0, 5.14, 0], [0.75, 0, 3.45]]}, {"site": "Te1", "mean": -3.49, "tensor": [[-3.72, 0, -0.68], [0, -4.09, 0], [-0.66, 0, -2.67]]}, {"site": "Te2", "mean": -3.31, "tensor": [[-3.63, 0, 0.54], [0, -3.79, 0], [0.58, 0, -2.52]]}, {"site": "Te3", "mean": -2.67, "tensor": [[-1.62, 0, 0.2], [0, -2.88, 0], [0.02, 0, -3.52]]}]}, "ground_state": {"method": "r²SCAN+rVV10", "program": "our DFT code", "energy_above_hull_meV_per_atom": 63, "magnetic_order": "none"}, "repeats": [{"of": "the electrons' response", "report": ["Electronic permittivity: no result. By our estimate, VASP's finite fields in HSE06 would take longer for this cell and gap than we allow."]}], "notes_on_the_results": {"notes": ["Those differ slightly, which adds to the error of any difference between the runs, and can by itself fail a check.", "The field's first k-mesh was too coarse, so HSE06's response is from a finer one.", "Where the gap without exact exchange is narrow or closed, as it is here, HSE06's electronic permittivity can be far off."]}, "run_times": {"this_property": ["Our DFT code, HSE06 single point (12 atoms, 30 k-points): 18 s on 16 vCPUs (AMD EPYC).", "Our DFT code, HSE06 DFPT permittivity and Born charges with their ground state (12 atoms, 30 k-points): 24 min on 32 vCPUs (Intel Xeon).", "Our DFT code, r²SCAN DFPT permittivity and Born charges with their ground state (12 atoms, 30 k-points): 2.0 min on 16 vCPUs (Intel Xeon).", "Our DFT code, r²SCAN DFPT permittivity and Born charges with their ground state (12 atoms, 72 k-points, further k-points of its own for the field's response): 97 s on 16 vCPUs (Intel Xeon).", "Our DFT code, HSE06 DFPT permittivity and Born charges with their ground state (12 atoms, 96 k-points, further k-points of its own for the field's response): 16 min on 32 vCPUs (Intel Xeon).", "Together these used 22 vCPU-hours."]}}